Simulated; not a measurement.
{"formula": "Rh2AuSn2", "space_group": "P4/mbm", "property": "optical response and colour of a metal", "method": {"name": "r²SCAN", "program": "dft", "known_error": "In our tests on 21 metals, its reflectance near 633 nm missed the measured one by 4 percentage points in the median, but by 19 to 28 in copper, TiN and AuAl₂, and in an earlier test by 38 in VN."}, "notes": ["The spectrum is that of independent particles, without local fields or spin–orbit coupling. The free electrons' damping isn't calculated, but taken as 0.1 eV. The transitions between bands are smeared by 0.1 eV, and their lifetimes, which would smooth peaks and dips, are left out.", "A reflectance is a flat surface's at normal incidence, and the colour is that of its mirror reflection in daylight. They and ε are means over polarisations. The film is free-standing and has that mean ε, and the sunlight is AM1.5G. The sphere is far smaller than the wavelength, and a value for a range is a mean over photon energy. The dip is the lowest clear local minimum from 390 to 750 nm, and its place is only rough.", "r²SCAN puts the filled d bands of Au too high, so any transitions from them begin too low, in a true metal by some tenths of an eV.", "The lowest plasmon is taken as the first energy at which ε₁ rises through zero with an ε₂ under 2, or under 5 if that zero is sharp. The strongest peak of energy loss can lie far higher. Over 8 eV ε₁ often grazes zero, so the plasmon can be many eV wide, and another zero could have counted. Its energy hasn't been tested against measurement."], "structure": {"cell": {"a": 7.469, "c": 3.153}, "sites": [["Rh", "4g", 0.1414, 0.6414, 0], ["Au", "2a", 0, 0, 0], ["Sn", "4h", 0.3426, 0.8426, 0.5]], "relaxed_in": "r²SCAN", "starting_structure": "a calculated one from the Alexandria database"}, "values": {"unscreened_plasma_energy_of_free_electrons_eV": 4.37, "polarisation_of_plasmon_and_onset": "none, as they are those of the mean ε", "lowest_plasmon_eV": 12.15, "interband_onset_eV": null, "reflectance_percent": {"450 nm": 44, "550 nm": 48, "633 nm": 44, "650 nm": 44}, "permittivity_at_633_nm": {"ε1": 7.3, "ε2": 16}, "dip_in_reflectance": {"wavelength_nm": 670, "reflectance_percent": 43}, "interband_ε2": {"0.5 eV": 27, "0.75 eV": 34, "1 eV": 18, "1.25 eV": 14, "1.5 eV": 15, "2 eV": 16, "3 eV": 13, "5 eV": 11}, "colour_CIELAB": {"L*": 74, "a*": -4, "b*": 3, "C*": 5}, "sunlight_absorbed_by_an_opaque_piece_percent": 49, "daylight_through_a_10_nm_film_percent": 26, "width_of_hyperbolic_range_eV": 0.0, "absorption_of_a_small_sphere_in_water_um2_per_um3": {"400 to 700 nm": 13, "700 to 1350 nm": 7.6}, "mean_interband_ε2_from_800_to_2500_nm": 21}, "ground_state": {"method": "r²SCAN", "program": "dft", "energy_above_hull_meV_per_atom": 61, "magnetic_order": "none"}, "notes_on_the_results": {"notes": ["The mean ε₁ first rises through zero at 1.27 eV, but with an ε₂ of 15 that is too damped to count as a plasmon. The lowest zero that is sharp, or has little loss, is the plasmon at 12.15 eV.", "The mean ε₂ of the transitions between bands is already over 1 at 0.3 eV, the lowest energy that is looked at, so no onset is given. A clear window, in which it stays under 1 just above the plasmon, is looked for only where the plasmon lies under 5 eV.", "At 633 nm, by axis, ε is 7.0 + 19i across c and 8.0 + 9.6i along c. Depending on the polarisation, it reflects 48% across c and 36% along c, a contrast of 13 points by the unrounded values.", "The absorption of a small sphere of it in water has no strong, clear peak between 0.5 and 5 eV, but rises to 43 μm² per μm³ by 5 eV. The sphere's plasmon needs ε₁ near −3.5 and a small ε₂.", "From 4.96 eV to 5.44 eV, ε₁ is negative for one polarisation and positive for another, and that is the widest of several such stretches. But to count as hyperbolic it has to be larger in size than ε₂ in both, and no such range is 0.05 eV wide. Within that stretch it comes nearest at 5.04 eV, where ε is 0.44 + 11i across c and −0.48 + 12i along c."]}, "run_times": {"this_property": ["r²SCAN single point with independent-particle optics (10 atoms, 350 k-points, 175-point k-mesh for the optics, 155 bands, k·p interpolation between the k-points): 1.8 min on 4 vCPUs (AMD EPYC)."]}}